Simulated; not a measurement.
{"formula": "NiPtTe2", "space_group": "P3m1", "property": "Bader charges", "method": {"name": "r²SCAN+rVV10, with Bader's analysis of the density", "program": "our DFT code", "known_error": "In our tests on over 100 crystals, our DFT code's and VASP's mean charges of an element differed by 0.01 e in the median, and by about 0.3 e at most, in perchlorates, where our DFT code's match a calculation with all the electrons."}, "notes": ["Sites are numbered by element in the order of the structure's list, and are given only where an element's atoms differ by 0.05 e or more.", "A Bader charge is not an oxidation state: in a salt it's usually smaller, and in an alloy it also counts how the atoms share the space.", "Our own script averages the atoms' charges, and gives any maximum of the density on a bond between two like atoms of a non-metal or metalloid to those atoms.", "Electrons between the atoms, as in an electride, count as an atom's unless the density has a maximum there.", "The values leave out spin–orbit coupling."], "structure": {"cell": {"a": 3.905, "c": 6.789}, "sites": [["Ni", "1a", 0, 0, 0], ["Pt", "1b", "1/3", "2/3", 0.1982], ["Te", "1a", 0, 0, 0.3915], ["Te", "1c", "2/3", "1/3", 0.8498]], "relaxed_in": "r²SCAN+rVV10", "starting_structure": "a calculated one from the Alexandria database"}, "values": {"mean_charges_e": {"Ni": 0.1, "Pt": -0.5, "Te": 0.2}, "charges_of_unlike_sites_e": {"Te1": 0.39, "Te2": 0.01}, "mean_basin_volumes_Å3": {"Ni": 11.8, "Pt": 20.8, "Te": 28.5}}, "ground_state": {"method": "r²SCAN+rVV10", "program": "our DFT code", "energy_above_hull_meV_per_atom": 119, "magnetic_order": "none"}, "notes_on_the_results": {"notes": ["The remaining notes are on the crystal's structure and ground state.", "The crystal's relaxation began in space group Cm with 4 atoms in the primitive cell, and ended within 0.03 Å of the higher symmetry of space group P3m1."]}, "run_times": {"this_property": ["Our DFT code, r²SCAN+rVV10 single point with Bader charges (4 atoms, 2,400 k-points): 39 s on 16 vCPUs (Intel Xeon)."]}}